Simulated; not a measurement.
{"fragment": "Al(CH3)Cl2", "formula": "AlCH3Cl2", "face": "NiAl(100)", "about": "Part of a network of reactions for the thermal atomic layer deposition of NiAl on itself. The slab was cut from the crystal at rev-vdW-DF2's lattice (a = 2.881 Å), and is 8.6 Å thick, with its lowest 57% of atoms held and Al outermost. In rev-vdW-DF2 its surface energy is 26% above that of the lowest face that was tried, (110), at chemical potentials midway between those of the film's equilibria with its two neighbouring solids. In rev-vdW-DF2's tests of this slab with Cl, CO and an adatom, a finer k-mesh than the energies' moved an energy of adsorption by up to 0.02 eV (1.4%), a wider cell (where the site was the same) by 0.007 eV (0.4%), and more held layers by 0.03 eV (1.9%), where the percentages are of those energies' mean size.", "method": "Plane-wave PAW DFT. rev-vdW-DF2 made the structures and vibrations, from starts that learned potentials proposed, and r²SCAN+rVV10, optB88-vdW and RPBE are single points on those structures. optB88-vdW is close kin to rev-vdW-DF2, so their agreement shows little, and RPBE has no dispersion, so it binds large fragments too weakly. A star marks what is adsorbed. Each fragment is alone in its cell on a clean face, where a film that grows is crowded and rough. Energies are electronic, with no zero-point energy unless they say so. The slab is Al48Ni36, with its lowest 48 atoms held, in a cell of 1.00 nm² by 27.5 Å, with a dipole correction. Its k-mesh is 2×2 shifted for structures and 3×3 shifted for energies, which are extrapolated from a Gaussian smearing of 0.2 eV. Each energy had a search for lower electronic states. rev-vdW-DF2's also tested for a magnet, and the other methods have spin only where it found one. Free molecules and solids were relaxed in rev-vdW-DF2 too, in cells and meshes of their own, and each method has one cutoff for them and the slab. Atoms count as bonded within 1.22 times the sum of their covalent radii plus 0.1 Å, and hollows of different stacking aren't told apart. Wavenumbers are with the slab held still, so by the reduced mass the stretch of a bond to one of its atoms is too low, by up to about half where that atom is much the lighter.", "search": "The learned potential PET-MAD relaxed 112 starts, which were made by docking it at random sites. It then tried 64 changes to the lowest. Another learned potential relaxed 144 more starts. DFT relaxed 3 of the proposed structures.", "known_errors": ["Against 9 binding energies of H, O and small molecules on Ru, Rh and Ir, derived from measurements, the mean absolute error was 0.33 eV (29% of the mean size) in rev-vdW-DF2, 0.49 (43%) in r²SCAN+rVV10, 0.33 (29%) in optB88-vdW and 0.29 (25%) in RPBE. In rev-vdW-DF2, all of them were too strong. RPBE's error is mostly that of NH₃ and two alkanes, which it binds too weakly or not at all. In rev-vdW-DF2, 7 differences between them of over 0.2 eV (0.61 on average) were 25% off, and 100% had the right sign. So rev-vdW-DF2 missed our pass mark (0.2 eV and 25%, with differences under 50% off and 85% right in sign). Trends between faces are barely tested. No measured case had a halogen, a precursor or a large ligand, or was on Mo or a compound.", "In all 26 whole reactions that were checked against tabulated enthalpies (of metal halides, carbonyls and RuO₄), all four methods put the way from the gaseous precursor to the film too far uphill, by a mean 1.6 to 1.9 eV a molecule (47% to 57% of the mean size). Their spread doesn't show this error, and how it's shared among the steps is unknown.", "A random 75 early fragments were searched again, about three times as hard and from another seed. In rev-vdW-DF2 that found a state over 0.1 eV lower (3% of a mean formation energy) in 6 of them, by at most 0.8 eV. The larger ones among them had had about 50 to 65 starts on PET-MAD, where later ones have 112."], "first_starts_that_became_something_else_on_PET-MAD": {"AlCl2* + CH3*": 12, "Al(CH3)Cl* + Cl*": 11}, "adsorption_energy_eV": {"reaction": "Al(CH3)Cl2(g) → Al(CH3)Cl2*", "rev-vdW-DF2": -2.57, "r²SCAN+rVV10": -2.75, "optB88-vdW": -2.64, "RPBE": -1.71, "range": "1.04 eV, 43% of their mean size (0.18 eV without RPBE)", "signs": "agree"}, "formation_energy_eV": {"reaction": "Al(solid) + CH4(g) + 2 HCl(g) → Al(CH3)Cl2* + 1.5 H2(g)", "rev-vdW-DF2": -4.11, "r²SCAN+rVV10": -4.3, "optB88-vdW": -4.42, "RPBE": -3.13, "range": "1.29 eV, 32% of their mean size (0.31 eV without RPBE)", "signs": "agree"}, "desorption": {"about": "Whole, by detailed balance with an ideal gas, assuming that every collision sticks with no barrier, on 15 sites a nm². It may react sooner. The adsorbate's atoms vibrate harmonically on a rigid slab, with imaginary modes and those under 50 cm⁻¹ raised to that, which understates the entropy of what is loosely bound.", "°C": [200, 300, 400], "rev-vdW-DF2_zero_point_change_on_adsorbing_eV": 0.01, "free_energy_of_adsorption_at_10_Pa_eV": {"rev-vdW-DF2": [-1.25, -0.99, -0.73], "r²SCAN+rVV10": [-1.43, -1.16, -0.9], "optB88-vdW": [-1.32, -1.05, -0.79], "RPBE": [-0.39, -0.13, 0.13]}, "log10_rate_constant_per_s": {"rev-vdW-DF2": [-9.4, -4.8, -1.6], "r²SCAN+rVV10": [-11.3, -6.4, -3.0], "optB88-vdW": [-10.1, -5.4, -2.1], "RPBE": [-0.3, 2.7, 4.8], "range": [11.0, 9.1, 7.8], "range_without_RPBE": [1.9, 1.6, 1.4]}}, "in_rev-vdW-DF2": {"bonded": "Al to 1 Al; Cl to 1 Al (×2)", "bonds_to_the_slab_Å": {"Al1–Al(s)": [2.54], "Cl6–Al(s)": [2.34], "Cl7–Al(s)": [2.34]}, "own_bonds_Å": {"Al1–C2": 1.96, "C2–H3": 1.1, "C2–H4": 1.1, "C2–H5": 1.1, "Al1–Cl6": 2.39, "Al1–Cl7": 2.39}, "bader_charge_e": -1.3, "bader_charges_e": {"Al1": 1.18, "C2": -0.72, "H3": 0.0, "H4": 0.0, "H5": 0.01, "Cl6": -0.89, "Cl7": -0.89}, "work_function_eV": {"clean": 4.22, "with_it": 4.29}, "largest_move_of_a_slab_atom_Å": 0.11, "wavenumbers_cm-1": "62 64 67 87 107 126 126 193 199 225 273 280 628 654 654 1176 1398 1400 2937 3013 3014", "poses_and_their_eV_above_it_on_the_structures_mesh": [["Al to 1 Al; Cl to 1 Al (×2)", 0.0], ["Al to 1 Al; Cl to 1 Al (×2)", 0.25], ["Al to 2 Al; Cl to 1 Al (×2)", 0.26]], "structure_Å": "Al1 0.00 0.00 2.50; C2 -0.66 -0.12 4.33; H3 -1.45 0.62 4.51; H4 -1.09 -1.12 4.52; H5 0.15 0.04 5.07; Cl6 1.13 2.10 2.38; Cl7 1.84 -1.51 2.38; Al(s) -0.67 -0.13 0.05; Al(s) 1.02 2.23 0.05; Al(s) 1.81 -1.69 0.05"}, "run_times": ["a search for a fragment's poses with the learned potential PET-MAD (91 atoms): 399 s on 16 vCPUs (AMD EPYC).", "relaxations with a learned potential, and not DFT (91 atoms): 25 s on one shared H100.", "rev-vdW-DF2 relaxation of a slab, 4 runs (84 to 91 atoms): 53 to 126 s each on 16 vCPUs (AMD EPYC, Intel Xeon).", "rev-vdW-DF2 single point on a slab, with a search for lower electronic states, 3 runs (84 to 91 atoms): 37 to 256 s each on 16 vCPUs (AMD EPYC, Intel Xeon).", "r²SCAN+rVV10 single point on a slab, with a search for lower electronic states, 2 runs (84 to 91 atoms): 130 to 163 s each on 16 vCPUs (AMD EPYC, Intel Xeon).", "optB88-vdW single point on a slab, with a search for lower electronic states, 2 runs (84 to 91 atoms): 39 to 73 s each on 16 vCPUs (AMD EPYC, Intel Xeon).", "RPBE single point on a slab, with a search for lower electronic states, 2 runs (84 to 91 atoms): 44 to 64 s each on 16 vCPUs (Intel Xeon).", "rev-vdW-DF2 force constants of an adsorbate by finite differences in the DFT code, 2 runs (91 atoms): 369 to 1,051 s each on 16 vCPUs (AMD EPYC, Intel Xeon)."]}